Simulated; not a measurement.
{"formula": "BaNiFeF7", "space_group": "Cc", "property": "infrared spectrum", "method": {"name": "r²SCAN+U (U = 2.4 eV on Ni and 2.5 eV on Fe), from the harmonic vibrations at Γ and the Born charges, with those charges from Berry phases, and with the electronic permittivity in HSE06", "program": "dft", "known_error": "In our tests of r²SCAN on 200 measured infrared and Raman lines of 41 crystals, half of the frequencies were within 1.6% and nine in ten within 7%, soft ones worst, but no intensity was compared with a measurement; none of those tests was on a magnet."}, "notes": ["In our tests HSE06's electronic permittivity was 5% below the measured one in MnO, and 7 to 25% below PBEsol+U's in four oxides.", "By symmetry, the optical modes are 28A′ + 29A″, seen in both Raman and infrared spectra.", "Only a few kinds of bond are examined in naming a mode's motion, so it may also stretch others.", "The lines are at their harmonic, transverse frequencies. Stability away from Γ wasn't calculated. Intensities are areas, averaged over directions and for a mole of the formula as it's written. A relative one has the largest as 100. Brackets give the direction of the field that is absorbed. Only the main shares of the kinetic energy are given.", "The remaining notes are on the crystal's structure and ground state.", "In our tests on five chlorides and bromides, the gap in r²SCAN with a U was up to 1.5 eV too narrow. We have tested no fluoride, whose gap may be several eV too narrow.", "r²SCAN+U can choose the wrong magnetic order, or give one to a crystal that really has none."], "values": {"infrared_active_lines": 57, "strongest_line_cm-1": 447, "its_intensity_km_per_mol": 377, "total_intensity_km_per_mol": 2689, "highest_polar_longitudinal_frequency_cm-1": 605, "lines": [{"frequency_cm-1": 73, "symmetry": "A″ (∥ b)", "relative_intensity": 0, "raman_active": true, "kinetic_energy": "Ba 84%"}, {"frequency_cm-1": 83, "symmetry": "A′ (⊥ b)", "relative_intensity": 22, "raman_active": true, "kinetic_energy": "Ba 54%, F 31%"}, {"frequency_cm-1": 84, "symmetry": "A″ (∥ b)", "relative_intensity": 2, "raman_active": true, "kinetic_energy": "Ba 78%"}, {"frequency_cm-1": 90, "symmetry": "A″ (∥ b)", "relative_intensity": 5, "raman_active": true, "kinetic_energy": "Ba 65%, F 20%"}, {"frequency_cm-1": 97, "symmetry": "A′ (⊥ b)", "relative_intensity": 12, "raman_active": true, "kinetic_energy": "Ba 64%, F 25%"}, {"frequency_cm-1": 101, "symmetry": "A′ (⊥ b)", "relative_intensity": 9, "raman_active": true, "kinetic_energy": "Ba 64%, F 25%"}, {"frequency_cm-1": 115, "symmetry": "A′ (⊥ b)", "relative_intensity": 0, "raman_active": true, "kinetic_energy": "F 56%, Ni 20%, Fe 16%"}, {"frequency_cm-1": 125, "symmetry": "A′ (⊥ b)", "relative_intensity": 6, "raman_active": true, "kinetic_energy": "F 73%"}, {"frequency_cm-1": 128, "symmetry": "A″ (∥ b)", "relative_intensity": 0, "raman_active": true, "kinetic_energy": "F 94%"}, {"frequency_cm-1": 131, "symmetry": "A′ (⊥ b)", "relative_intensity": 4, "raman_active": true, "kinetic_energy": "F 75%"}, {"frequency_cm-1": 137, "symmetry": "A″ (∥ b)", "relative_intensity": 0, "raman_active": true, "kinetic_energy": "F 54%, Ni 25%"}, {"frequency_cm-1": 146, "symmetry": "A″ (∥ b)", "relative_intensity": 5, "raman_active": true, "kinetic_energy": "F 81%"}, {"frequency_cm-1": 159, "symmetry": "A′ (⊥ b)", "relative_intensity": 6, "raman_active": true, "kinetic_energy": "F 78%"}, {"frequency_cm-1": 163, "symmetry": "A″ (∥ b)", "relative_intensity": 19, "raman_active": true, "kinetic_energy": "F 50%, Fe 24%, Ni 19%"}, {"frequency_cm-1": 168, "symmetry": "A′ (⊥ b)", "relative_intensity": 2, "raman_active": true, "kinetic_energy": "F 60%, Ni 21%, Fe 16%"}, {"frequency_cm-1": 173, "symmetry": "A″ (∥ b)", "relative_intensity": 0, "raman_active": true, "kinetic_energy": "F 73%, Ni 21%"}, {"frequency_cm-1": 176, "symmetry": "A″ (∥ b)", "relative_intensity": 4, "raman_active": true, "kinetic_energy": "F 57%, Ni 21%, Fe 20%"}, {"frequency_cm-1": 176, "symmetry": "A′ (⊥ b)", "relative_intensity": 2, "raman_active": true, "kinetic_energy": "F 80%"}, {"frequency_cm-1": 179, "symmetry": "A″ (∥ b)", "relative_intensity": 0, "raman_active": true, "kinetic_energy": "F 48%, Fe 25%, Ni 24%"}, {"frequency_cm-1": 183, "symmetry": "A′ (⊥ b)", "relative_intensity": 8, "raman_active": true, "kinetic_energy": "F 83%"}, {"frequency_cm-1": 195, "symmetry": "A′ (⊥ b)", "relative_intensity": 2, "raman_active": true, "kinetic_energy": "F 75%"}, {"frequency_cm-1": 195, "symmetry": "A″ (∥ b)", "relative_intensity": 15, "raman_active": true, "kinetic_energy": "F 74%, Fe 15%"}, {"frequency_cm-1": 202, "symmetry": "A″ (∥ b)", "relative_intensity": 0, "raman_active": true, "kinetic_energy": "F 90%"}, {"frequency_cm-1": 205, "symmetry": "A′ (⊥ b)", "relative_intensity": 4, "raman_active": true, "kinetic_energy": "F 75%, Ni 18%"}, {"frequency_cm-1": 219, "symmetry": "A″ (∥ b)", "relative_intensity": 0, "raman_active": true, "kinetic_energy": "F 92%"}, {"frequency_cm-1": 229, "symmetry": "A′ (⊥ b)", "relative_intensity": 0, "raman_active": true, "kinetic_energy": "F 91%"}, {"frequency_cm-1": 236, "symmetry": "A″ (∥ b)", "relative_intensity": 0, "raman_active": true, "kinetic_energy": "F 84%"}, {"frequency_cm-1": 239, "symmetry": "A′ (⊥ b)", "relative_intensity": 4, "raman_active": true, "kinetic_energy": "F 76%, Fe 20%"}, {"frequency_cm-1": 241, "symmetry": "A″ (∥ b)", "relative_intensity": 11, "raman_active": true, "kinetic_energy": "F 84%, Ni 15%"}, {"frequency_cm-1": 257, "symmetry": "A′ (⊥ b)", "relative_intensity": 18, "raman_active": true, "kinetic_energy": "F 92%"}, {"frequency_cm-1": 261, "symmetry": "A′ (⊥ b)", "relative_intensity": 6, "raman_active": true, "kinetic_energy": "F 76%, Ni 19%"}, {"frequency_cm-1": 273, "symmetry": "A″ (∥ b)", "relative_intensity": 16, "raman_active": true, "kinetic_energy": "F 82%, Fe 16%"}, {"frequency_cm-1": 277, "symmetry": "A′ (⊥ b)", "relative_intensity": 27, "raman_active": true, "kinetic_energy": "F 82%, Fe 16%"}, {"frequency_cm-1": 291, "symmetry": "A″ (∥ b)", "relative_intensity": 11, "raman_active": true, "kinetic_energy": "F 93%"}, {"frequency_cm-1": 299, "symmetry": "A″ (∥ b)", "relative_intensity": 4, "raman_active": true, "kinetic_energy": "F 92%"}, {"frequency_cm-1": 305, "symmetry": "A″ (∥ b)", "relative_intensity": 42, "raman_active": true, "kinetic_energy": "F 76%, Fe 17%", "motion": "stretches Ni–F"}, {"frequency_cm-1": 313, "symmetry": "A′ (⊥ b)", "relative_intensity": 29, "raman_active": true, "kinetic_energy": "F 72%, Ni 19%"}, {"frequency_cm-1": 316, "symmetry": "A′ (⊥ b)", "relative_intensity": 13, "raman_active": true, "kinetic_energy": "F 78%, Fe 16%"}, {"frequency_cm-1": 327, "symmetry": "A″ (∥ b)", "relative_intensity": 10, "raman_active": true, "kinetic_energy": "F 65%, Ni 32%", "motion": "stretches Ni–F"}, {"frequency_cm-1": 328, "symmetry": "A′ (⊥ b)", "relative_intensity": 11, "raman_active": true, "kinetic_energy": "F 83%", "motion": "stretches Ni–F"}, {"frequency_cm-1": 338, "symmetry": "A″ (∥ b)", "relative_intensity": 1, "raman_active": true, "kinetic_energy": "F 90%"}, {"frequency_cm-1": 355, "symmetry": "A″ (∥ b)", "relative_intensity": 4, "raman_active": true, "kinetic_energy": "F 84%"}, {"frequency_cm-1": 364, "symmetry": "A′ (⊥ b)", "relative_intensity": 0, "raman_active": true, "kinetic_energy": "F 71%, Ni 16%"}, {"frequency_cm-1": 385, "symmetry": "A′ (⊥ b)", "relative_intensity": 16, "raman_active": true, "kinetic_energy": "F 91%", "motion": "stretches Fe–F"}, {"frequency_cm-1": 401, "symmetry": "A″ (∥ b)", "relative_intensity": 9, "raman_active": true, "kinetic_energy": "F 97%", "motion": "stretches Fe–F"}, {"frequency_cm-1": 425, "symmetry": "A″ (∥ b)", "relative_intensity": 2, "raman_active": true, "kinetic_energy": "F 62%, Fe 31%", "motion": "stretches Fe–F"}, {"frequency_cm-1": 430, "symmetry": "A′ (⊥ b)", "relative_intensity": 10, "raman_active": true, "kinetic_energy": "F 80%, Fe 17%", "motion": "stretches Fe–F"}, {"frequency_cm-1": 435, "symmetry": "A″ (∥ b)", "relative_intensity": 0, "raman_active": true, "kinetic_energy": "F 72%, Ni 21%", "motion": "stretches Ni–F"}, {"frequency_cm-1": 439, "symmetry": "A′ (⊥ b)", "relative_intensity": 43, "raman_active": true, "kinetic_energy": "F 85%", "motion": "stretches Ni–F"}, {"frequency_cm-1": 447, "symmetry": "A′ (⊥ b)", "relative_intensity": 100, "raman_active": true, "kinetic_energy": "F 79%, Ni 18%", "motion": "stretches Ni–F"}, {"frequency_cm-1": 455, "symmetry": "A′ (⊥ b)", "relative_intensity": 56, "raman_active": true, "kinetic_energy": "F 83%, Fe 16%", "motion": "stretches Fe–F"}, {"frequency_cm-1": 455, "symmetry": "A″ (∥ b)", "relative_intensity": 62, "raman_active": true, "kinetic_energy": "F 81%, Fe 19%", "motion": "stretches Fe–F"}, {"frequency_cm-1": 492, "symmetry": "A″ (∥ b)", "relative_intensity": 0, "raman_active": true, "kinetic_energy": "F 85%", "motion": "stretches Ni–F and Fe–F"}, {"frequency_cm-1": 518, "symmetry": "A′ (⊥ b)", "relative_intensity": 12, "raman_active": true, "kinetic_energy": "F 80%, Fe 20%", "motion": "stretches Fe–F"}, {"frequency_cm-1": 528, "symmetry": "A″ (∥ b)", "relative_intensity": 7, "raman_active": true, "kinetic_energy": "F 75%, Fe 22%", "motion": "stretches Fe–F"}, {"frequency_cm-1": 551, "symmetry": "A′ (⊥ b)", "relative_intensity": 44, "raman_active": true, "kinetic_energy": "F 79%, Fe 20%", "motion": "stretches Fe–F"}, {"frequency_cm-1": 561, "symmetry": "A″ (∥ b)", "relative_intensity": 14, "raman_active": true, "kinetic_energy": "F 94%", "motion": "stretches Fe–F"}]}, "structure": {"cell": {"a": 10.822, "b": 9.839, "c": 5.569, "beta": 117.77}, "sites": [["Ba", "4a", 0, 0.1808, 0], ["Ni", "4a", 0.1925, 0.3968, 0.6271], ["Fe", "4a", 0.3164, 0.1139, 0.8651], ["F", "4a", 0.0018, 0.3085, 0.507], ["F", "4a", 0.1271, 0.4415, 0.2412], ["F", "4a", 0.139, 0.0415, 0.7683], ["F", "4a", 0.2581, 0.2796, 0.9809], ["F", "4a", 0.2576, 0.2119, 0.5267], ["F", "4a", 0.3745, 0.0461, 0.2374], ["F", "4a", 0.3807, 0.4586, 0.7348]], "relaxed_in": "r²SCAN+U (U = 2.4 eV on Ni and 2.5 eV on Fe)", "starting_structure": "a calculated one from the Open Quantum Materials Database"}, "ground_state": {"method": "r²SCAN+U", "program": "dft", "energy_above_hull_meV_per_atom": 12, "magnetic_order": "antiferromagnetic"}, "notes_on_the_results": {"notes": ["The Born charges, as means over directions and each element's atoms, are 2.74 for Ba, 2.14 for Ni, 3.39 for Fe and −1.18 for F. A line's dipole needn't follow from the mean Born charges, since their principal values run from −2.10 to −0.64 for F."]}, "run_times": {"this_property": ["r²SCAN+U finite-difference Γ-point phonons with their ground state (40 atoms, 45 k-points, spin-polarised): 94 min on 16 vCPUs (Intel Xeon).", "r²SCAN+U single point with Berry-phase polarisation, 61 runs (40 atoms, 54 k-points, spin-polarised): 46 s to 3.9 min each on 16 vCPUs, summing to 2.1 h.", "HSE06 single point (40 atoms, 8 k-points, spin-polarised): 96 s on 16 vCPUs (Intel Xeon).", "HSE06 DFPT permittivity and Born charges with their ground state (40 atoms, 8 k-points, further k-points of its own for the field's response, spin-polarised): 19 min on 32 vCPUs (Intel Xeon).", "Together these used 69 vCPU-hours."]}}